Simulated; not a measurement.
{"formula": "GaTh5Se4", "space_group": "I4/m", "property": "plasma frequency and Fermi velocity", "method": {"name": "r²SCAN+rVV10", "program": "The DFT code and BoltzTraP2 26.3.1", "known_error": "In our tests on 28 metals, its plasma frequencies missed the measured ones by 13% in the median and were mostly too high, most of all in the magnets Fe and FeSn, at 1.7 and 2.6 times the measured."}, "notes": ["BoltzTraP2 interpolated the bands from 791 irreducible k-points. The sums over the Fermi surface are at 300 K, without spin–orbit coupling. The plasma frequency is Drude's, unscreened. All electrons are taken to have one mean free path λ, which isn't calculated. Correlations that make electrons heavier are left out."], "values": {"plasma_frequency_eV": 3.76, "rms_fermi_velocity_1e5_m_per_s": 4.94, "resistivity_times_mean_free_path_1e-16_ohm_m2": 18.3, "lowest_plasma_frequency_eV": 3.13, "highest_plasma_frequency_eV": 4.78, "resistivity_times_mean_free_path_along_best_axis_1e-16_ohm_m2": 12.2, "resistivity_times_mean_free_path_along_worst_axis_1e-16_ohm_m2": 24.5}, "structure": {"cell": {"a": 9.452, "c": 5.95}, "sites": [["Ga", "2a", 0, 0, 0], ["Th", "2b", 0, 0, 0.5], ["Th", "8h", 0.1021, 0.2947, 0], ["Se", "8h", 0.1973, 0.599, 0]], "relaxed_in": "r²SCAN+rVV10", "starting_structure": "a calculated one from the Alexandria database"}, "ground_state": {"method": "r²SCAN+rVV10", "program": "dft", "energy_above_hull_meV_per_atom": 5, "magnetic_order": "none"}, "notes_on_the_results": {"notes": ["The plasma frequency is 3.13 eV in the ab plane and 4.78 along c, with a root mean square of 3.76. On their own k-mesh, these sums have 0.59 states per eV and atom at the Fermi level.", "The resistivity times λ is 24.5 × 10⁻¹⁶ Ω m² in the ab plane and 12.2 along c, with a harmonic mean of 18.3."]}, "run_times": {"this_property": ["r²SCAN+rVV10 single point with band energies, 4 runs (10 atoms, 180 k-points): from 20 s (bands at 50 k-points) to 2.2 min (bands at 320 k-points) on 4 vCPUs, summing to 5.5 min.", "r²SCAN+rVV10 single point with band energies, 2 runs (10 atoms, 180 k-points): 11 s (bands at 112 k-points) and 37 s (bands at 791 k-points) on 16 vCPUs (AMD EPYC).", "r²SCAN+rVV10 single point with band energies (10 atoms, 180 k-points, bands at 352 k-points): 3 s on one H100 GPU.", "BoltzTraP2, band interpolation and Boltzmann transport, 4 runs (10 atoms, 8 bands): from 3 s (50 irreducible k-points) to 6 s (791 irreducible k-points) on 4 vCPUs (Intel Xeon), summing to 16 s.", "Together these used 36 vCPU-minutes and 3 s of an H100."]}}